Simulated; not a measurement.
{"formula": "P2S5", "space_group": "C2/c", "property": "relaxed structure and formation energy", "method": {"name": "r²SCAN+rVV10", "program": "dft", "known_error": "On crystals of molecules or chains in our tests, it missed measured formation enthalpies by 0.07 eV per atom and volumes by 3% on average. Its competing phases and elements may have used any of our builds. Put on one zero, their energies agreed within 0.13 meV per atom in nine of ten, but about one magnetic run in fifty ended in another state."}, "notes": ["The hull is built from a list of measured and predicted phases of these elements, in the same method. Most of those were relaxed by a learned potential and then loosely by DFT, which in a few left the potential's cell as it was.", "A label such as S1 counts that element's sites, in the structure's order.", "The gap in r²SCAN+rVV10 is typically 20 to 30% too narrow, by our tests."], "caution": "Some of these results are doubtful; see the notes after them.", "structure": {"cell": {"a": 12.121, "b": 6.321, "c": 9.35, "beta": 116.41}, "sites": [["P", "8f", 0.1393, 0.1227, 0.4202], ["S", "4e", 0, 0.3206, 0.25], ["S", "8f", 0.1015, 0.1636, 0.9461], ["S", "8f", 0.2023, 0.3279, 0.6206]], "relaxed_in": "r²SCAN+rVV10", "before_relaxation": {"source": "a calculated one from the Open Quantum Materials Database", "space_group": "C2/c", "cell": {"a": 12.692, "b": 7.391, "c": 8.569, "beta": 116.69}, "sites": [["P", "8f", 0.145, 0.1388, 0.4195], ["S", "4e", 0, 0.3059, 0.25], ["S", "8f", 0.1174, 0.1126, 0.9455], ["S", "8f", 0.2159, 0.3005, 0.6496]]}}, "values": {"formation_energy_eV_per_atom": -0.17, "energy_above_hull_meV_per_atom": 39, "cohesive_energy_eV_per_atom": 3.38, "band_gap_eV": 1.81, "gap_is_direct": false, "least_direct_gap_eV": 1.88, "density_g_per_cm3": 2.3, "volume_Å3_per_atom": 22.91, "magnetic_order": "none", "dimensions_of_bonding": 1, "is_polar": false, "nearest_neighbours_Å": {"P–S": 1.91}, "neighbours": {"P": "4 S at 1.91 to 2.14 Å", "S1": "2 P at 2.13 Å (108° apart)", "S2": "1 P at 1.91 Å", "S3": "2 P at 2.12 and 2.14 Å (86° apart)"}, "lowest_mixture_of_other_formulas": [{"formula": "P4S9", "space_group": "P2_1/c", "share_of_atoms": 0.743, "formation_energy_eV_per_atom": -0.213, "structure_is_from": "the Materials Project"}, {"formula": "P2S7", "space_group": "P-1", "share_of_atoms": 0.257, "formation_energy_eV_per_atom": -0.174, "structure_is_from": "the Materials Project"}], "energy_above_that_mixture_meV_per_atom": 33}, "measured": ["Measured on P4S10 (P-1): density 2.09 g/cm³ (290 K, triclinic).", "Measured on P2S5 (P-1): formation enthalpy -186 kJ/mol.", "Measured on P4S10 (P-1): formation enthalpy -309 kJ/mol (298 K).", "Measured on P4S10 (P-1): formation enthalpy -308.9 kJ/mol, or -0.2287 eV/atom (298 K)."], "notes_on_the_results": {"notes": ["DFT reaches this structure both by itself and after a learned potential has taken the relaxation's first steps. No distortion of lower symmetry was looked for, except any that an order of spins or orbitals brings, so the crystal may be unstable against one.", "The crystal's relaxation moved far from the starting structure.", "Through its 4 S, P shares an edge with 1 P, and a corner with 1 P (P–S–P 108°).", "The strongest bonds, judged by their lengths, form chains, and the shortest contact between those is S–S at 3.46 Å.", "The formation energy is relative to black P (measured enthalpies usually start from red P or else from white P, which lies higher) and orthorhombic S₈.", "The crystal lies 39 meV per atom above another structure of this formula, one from the Materials Project in space group P-1, made of separate P₄S₁₀ molecules. That structure has a formation energy of −0.209 eV per atom and 25.0 Å³ per atom, and is listed with 28 atoms in its primitive cell. On its own mesh of k-points, that structure's gap is 2.7 eV in r²SCAN+rVV10.", "No moments survive from a start with parallel spins.", "The band gap is indirect, from a point near k = (0.07, 0, 0.24) to a point near k = (0.36, 0.24, 0.18). At their nearest, the two edges' k-points lie 0.28 Å⁻¹ apart. The least direct gap lies at a point near k = (0.18, 0, 0.19). Here k is in the reciprocal axes of the conventional cell."]}, "run_times": {"relaxation_and_ground_state": ["The learned potential PET-MAD, first guess at the structure, which DFT may not use (14 atoms): 18 s on 4 vCPUs (AMD EPYC).", "r²SCAN+rVV10 single point, 2 runs (14 atoms, spin-polarised): 16 s (24 k-points) and 16 s (3×3×3 k-mesh) on 4 vCPUs (AMD EPYC).", "r²SCAN+rVV10 relaxation, 5 runs (14 atoms): from 7 s (24 k-points, 8 steps) to 15 s (30 k-points, 5 steps) on 16 vCPUs, summing to 50 s.", "r²SCAN+rVV10 single point with band energies, 2 runs (14 atoms, 30 k-points): 6 s (bands at 38 k-points) and 7 s (bands at 79 k-points) on 16 vCPUs (Intel Xeon).", "r²SCAN+rVV10 single point with band energies (14 atoms, 30 k-points, bands at 15 k-points): 10 s on 4 vCPUs (AMD EPYC).", "Together these used 21 vCPU-minutes."]}}